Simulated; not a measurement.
{"formula": "RuOF2", "space_group": "Pca2_1", "property": "magnetic ground state among collinear orders", "method": {"name": "r²SCAN+rVV10", "program": "dft", "known_error": "On insulators without a U in our tests, it told rightly whether a magnet has a net moment or is an antiferromagnet in 124 of 135, missed measured ordered moments by 0.4 μB on average, and gave an order to 9 of 22 that really have none. Its competing phases and elements may have used any of our builds. Put on one zero, their energies agreed within 0.13 meV per atom in nine of ten, but about one magnetic run in fifty ended in another state."}, "notes": ["The moments are spins alone, and a site's is that within a sphere whose radius is about 0.4 of its atom's shortest bond. That holds only a third to three quarters of a 4d or 5d ion's spin.", "A label such as F1 counts that element's sites, in the structure's order.", "Without a U, the gap in r²SCAN+rVV10 of a compound with moments on an open d shell can be several times too narrow."], "caution": "Some of these results are doubtful; see the notes after them.", "values": {"magnetic_order": "antiferromagnetic", "kind_of_order_is_decided_in_this_method": true, "net_moment_μB_per_formula_unit": 0.0, "site_moments_μB": {"Ru": [0.92, -0.92], "F1": [0.18, -0.18]}, "list_of_orders": [{"order": "spins opposed in 2/3 of the Ru–Ru pairs at 3.44 Å, all at 3.55 Å, all at 7.43 Å and none at 7.48 Å", "energy_meV_per_magnetic_atom": -129}, {"order": "the ground state's order (spins opposed in 2/3 of the Ru–Ru pairs at 3.44 Å, all at 3.55 Å, none at 7.43 Å and all at 7.48 Å)", "energy_meV_per_magnetic_atom": -129}, {"order": "spins opposed in 2/3 of the Ru–Ru pairs at 3.44 Å, half at 3.55 Å, 3/4 at 7.43 Å and all at 7.48 Å", "energy_meV_per_magnetic_atom": -122}, {"order": "spins opposed in 2/3 of the Ru–Ru pairs at 3.44 Å, half at 3.55 Å, 1/4 at 7.43 Å and none at 7.48 Å", "energy_meV_per_magnetic_atom": -122}, {"order": "parallel spins", "energy_meV_per_magnetic_atom": 0}]}, "structure": {"cell": {"a": 4.938, "b": 7.388, "c": 4.926}, "sites": [["Ru", "4a", 0.0093, 0.1585, 0], ["O", "4a", 0.1549, 0.0672, 0.3519], ["F", "4a", 0.1409, 0.3797, 0.1014], ["F", "4a", 0.157, 0.7457, 0.1562]], "relaxed_in": "r²SCAN+rVV10", "starting_structure": "a calculated one from the Open Quantum Materials Database"}, "ground_state": {"method": "r²SCAN+rVV10", "program": "dft", "energy_above_hull_meV_per_atom": 51}, "notes_on_the_results": {"notes": ["By their coarse meshes of k-points, the list's energies can be several meV off.", "In a separate calculation of its elastic constants at 0 K, a strain lowered the structure's energy, so it came out mechanically unstable. These values are for it undistorted.", "Another structure of this formula, one from OQMD in space group Immm, lies 20 meV per atom below the crystal.", "Spins are opposed in half of the Ru–Ru pairs at 3.40 Å and in all at 3.42 Å. The spins form alternating (100) layers, 2.5 Å apart.", "This is the lowest state found from 18 collinear starts. The list's distances and energies, per Ru, are from rougher runs with fewer k-points, on the structure relaxed from parallel spins. With the two compared states relaxed and with the full k-points, this state lies 148 meV per Ru below parallel spins. The order that is lowest in the list has no final run to set against this one, so the pattern of the opposed spins is in doubt. The list leaves out further states, from −114 up.", "The ground state leaves out spin–orbit coupling, which is strong on Ru, and can change or remove the moments, and with them the order and any gap."]}}